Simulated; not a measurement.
{"formula": "Ta2Ni7", "space_group": "C2/m", "property": "orbital make-up of the electronic states", "method": {"name": "r²SCAN, with Löwdin's projections of the states", "program": "our DFT code", "known_error": "In our tests on 61 crystals, our DFT code and VASP agreed within 0.05 eV on a centre and 1 point on a share nine times in ten, but another choice of orbitals often changes a share by 10 to 60% of itself, and typically moves a centre by 0.1 eV, or by 0.3 for an early metal's d and 0.7 for a metal's p."}, "notes": ["Our DFT code projects the states on free atoms' orbitals, made orthogonal by Löwdin's method, and our own script averages over energy, so counts and shares are approximate.", "A shell's centre is the mean energy of the middle 80% of its filled states, over all its element's atoms, and its marks are the means around their 10% and 90% points. Its count includes its share of the bonds, so a formally empty shell has one too.", "Energies are from the Fermi level, and states are counted down to −12 eV, or −17 for Ta 5d. A shell may have gaps between its marks, so its centre is a mean and needn't be a level. Weight in a distant band can pull a mark far out, and the centre too.", "Densities of states are of both spins, and are converged to about 5%, except beside narrow peaks and in dips. Those at the Fermi level are averaged over about 0.1 eV, so beside a steep edge they take in its tail.", "The rest of the states lies in shells that aren't named, such as most elements' outer s, or in no orbital, as between the atoms. Most metals' empty p shells aren't projected on, so their neighbours' counts and shares take in part of that weight.", "These states are calculated without spin–orbit coupling, which would split Ta 5d."], "values": {"filled_shells": {"Ta 5d": {"electrons_per_atom": 4.1, "centre_eV": -3.09, "lower_mark_eV": -5.3, "upper_mark_eV": -0.7}, "Ni 3d": {"electrons_per_atom": 8.8, "centre_eV": -2.25, "lower_mark_eV": -4.2, "upper_mark_eV": -0.7}}, "states_at_the_fermi_level_per_eV_per_atom": 0.61, "mean_states_per_eV_per_atom_in_ranges_from_the_fermi_level": {"−1.5 to 0 eV": 1.75, "−0.3 to 0 eV": 0.82, "0 to 0.3 eV": 0.58, "0 to 1.5 eV": 0.63}, "shares_at_the_fermi_level_percent": {"Ni 3d": 68, "Ta 5d": 19, "the rest": 13}, "states_at_the_fermi_level_per_eV_per_atom_of_its_element": {"Ta 5d": 0.52, "Ni 3d": 0.53}}, "structure": {"cell": {"a": 4.526, "b": 7.997, "c": 6.148, "beta": 107.28}, "sites": [["Ta", "4i", 0.3879, 0, 0.7351], ["Ni", "2a", 0, 0, 0], ["Ni", "4e", 0.25, 0.25, 0], ["Ni", "8j", 0.1424, 0.1596, 0.3489]], "relaxed_in": "r²SCAN", "starting_structure": "a calculated one, made by putting other elements into a structure from the Materials Project or the Crystallography Open Database and relaxing it with the learned potential PET-OMat"}, "ground_state": {"method": "r²SCAN", "program": "our DFT code", "energy_above_hull_meV_per_atom": 17, "magnetic_order": "none"}, "notes_on_the_results": {"notes": ["Within 1.5 eV of the Fermi level the density of states, per eV and atom and averaged over about 0.1 eV, is highest (2.58) at −1.15 eV. Within 1.5 eV of the Fermi level it is lowest (0.56) at +0.10 eV."]}, "run_times": {"this_property": ["Our DFT code, r²SCAN single point with density of states (9 atoms, 486 k-points, 3,179-point k-mesh for the density of states): 47 s on 16 vCPUs (AMD EPYC)."]}}